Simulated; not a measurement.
{"formula": "Ca2MgO3", "space_group": "P-3m1", "property": "point defect", "of": {"defect": "interstitial O"}, "method": {"name": "HSE06 supercell at one k-point, with the atoms held where r²SCAN left them after a search in PBEsol, and corrected for its size", "program": "VASP 6.6.1, with our DFT code for the band gap and the permittivities, and pydefect 0.10.1 for the correction", "known_error": "This sort of defect wasn't checked systematically, but donors' levels deeper than 0.1 eV were 0.3 eV from measured ones on average, and anion vacancies' 0.5 eV."}, "notes": ["Charges from +2 to −2 were calculated, in a supercell of 54 atoms whose images lie 9.8 Å apart. There, at one mean-value k-point, away from Γ, VASP relaxed 16 defect structures with PBEsol, and then, with r²SCAN, the best at each charge that the defect held. A relaxation stops, often at its first step in the second functional, once it is predicted to gain under 4 meV more in the first or 8 meV in the second, and that gain is counted. One that runs out of steps may have up to 50 meV left. The size correction (after Kumagai and Oba) uses a static permittivity of 13.2 to 13.9 by axis.", "Each charge's spin was chosen at a k-point that splits degenerate levels, and in PBEsol unless another came close there, so a higher one may be the true one. Only its likeliest places were calculated, so a lower one may have been missed. Only the nearest neighbours are listed, so longer bonds may be left out.", "The remaining notes are on the crystal's structure and ground state.", "The gap in r²SCAN is typically 20 to 30% too narrow, by our tests."], "caution": "Some of these results are doubtful; see the notes after them.", "values": {"host_band_gap_eV": 5.73, "stable_charges": [1, 0, -2], "transition_levels": [{"charges": "+1/0", "above_valence_band_eV": 0.66, "below_conduction_band_eV": 5.08}, {"charges": "0/-2", "above_valence_band_eV": 3.61, "below_conduction_band_eV": 2.12}]}, "structure": {"cell": {"a": 3.257, "c": 7.999}, "sites": [["Ca", "2d", "1/3", "2/3", 0.323], ["Mg", "1a", 0, 0, 0], ["O", "1b", 0, 0, 0.5], ["O", "2d", "1/3", "2/3", 0.8536]], "relaxed_in": "r²SCAN", "starting_structure": "a calculated one from the Open Quantum Materials Database"}, "ground_state": {"method": "r²SCAN", "program": "our DFT code", "energy_above_hull_meV_per_atom": 80, "magnetic_order": "none"}, "notes_on_the_results": {"notes": ["VASP then ran HSE06 on four of the defect's structures and on the perfect cell, with the atoms held. Those are the states that were stable in r²SCAN or might become so, and the hybrid hasn't tested any other charge. The valence-band top is the perfect cell's highest level, moved by r²SCAN's step from its k-point to the true top, and the gap of 5.7 eV is HSE06's by our DFT code.", "As the Fermi level rises through the gap, the defect's charge goes from +1 to 0, then −2. (+1/0) lies 0.66 eV above the valence-band top and 5.08 eV below the conduction-band bottom. (0/−2) lies 3.61 eV above the valence-band top and 2.12 eV below the conduction-band bottom. It takes more than one electron at once (negative U), and there the charge −1 lies 0.26 eV higher.", "Counting from the valence-band top, the study from r²SCAN's energies, in the same gap, has (+1/0) at 0.90 eV; (0/−2) at 3.52 eV.", "At a charge of −2, it has 1 Mg at 1.85 Å and 3 Ca at 2.04 Å. At a charge of 0, it has 1 O at 1.47 Å. At a charge of +1, with one unpaired electron and 71% of the atoms' spin on two O, it has 1 O at 1.41 Å.", "At a charge of +1, HSE06 leaves a force of 1.3 eV/Å, net of any in the perfect cell, on an atom, so that state might gain up to some tenths of an eV by relaxing.", "HSE06 often makes so wide a gap too narrow, by a few tenths of an eV or, in the widest, by over 2 eV, so levels may lie further from one edge or both than is given, and one just inside the true gap may be missed."]}, "run_times": {"this_property": ["Our DFT code, r²SCAN single point (6 atoms, 144 k-points): 2 s on 4 vCPUs (Intel Xeon 6975P-C).", "Our DFT code, HSE06 single point with band energies (6 atoms, 72 k-points, bands at 1 k-point): 7 s on 16 vCPUs (AMD EPYC).", "Our DFT code, r²SCAN single point with band energies (6 atoms, 243 k-points, bands at 4 k-points): 4 s on 4 vCPUs (Intel Xeon 6975P-C).", "Our DFT code, r²SCAN DFPT Γ-point phonons, permittivity and Born charges with their ground state (6 atoms, 144 k-points, further k-points of its own for the field's response): 19 s on 4 vCPUs (AMD EPYC).", "pydefect, finite-size charge corrections, 18 runs: 2 to 3 s each on 4 vCPUs, summing to 38 s.", "Its runs, timed or not, include those on the perfect crystal, and the semilocal search for the defect's structures."]}}